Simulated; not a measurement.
{"formula": "Ga3AlAs4", "space_group": "P-43m", "property": "a dopant's or impurity's charge states, levels and formation energy", "of": {"defect": "B on As's site"}, "series": ["Guests on As's site in Ga3AlAs4 (P-43m)", "B on As's site in different crystals"], "results": {"r²SCAN": {"method": {"name": "r²SCAN supercell at one k-point, searched from several starting structures in PBEsol, corrected for its size, and set against HSE06's band edges, with the energies of the states that are stable or nearly so from a larger supercell of 96 atoms at four k-points", "program": "VASP 6.6.1 for the supercells and the alignment of the band edges, and our DFT code for the host's permittivities, gap in HSE06 and competing phases, with our own scripts for the search, the relaxations and the size correction", "known_error": "As it's run here, against 16 measured levels of s and p elements on a site (12 in Si or Ge), this method was 0.09 eV off on average, or 7% of the gap (34% at worst), where guessing mid-gap is 31% off. That passed our mark. It gave no value for 2 more. The tests of the method as it's run here weren't blind: the calculation, and our rules for which values count, were refined after results on those cases had been seen, though nothing was fitted to them. Formation energies were checked only for 8 interstitial 3d metals in Si, and were 0.43 eV (16%) from measured ones on average, and mostly too low.", "formation_energies": "They are VASP's, all lowered by 0.01 eV, which is our DFT code's difference from it on single points at a charge of −2, each with its own elements. That is because VASP's PAW files here are lighter."}, "values": {"host_band_gap_in_HSE06_eV": 1.67, "stable_charges": [0, -1, -2], "further_charges_may_be_stable": true, "transition_levels": [{"charges": "0/-1", "above_valence_band_eV": null, "below_conduction_band_eV": null}, {"charges": "-1/-2", "above_valence_band_eV": 0.35, "below_conduction_band_eV": 1.32}], "formation_energy_with_fermi_level_at_valence_band_top_eV": {"0": null, "-1": 2.99, "-2": 3.34}, "formation_energy_with_fermi_level_in_mid_gap_eV": 1.67, "growth_for_these_energies": {"favours_the_defect": "most", "chemical_potentials_from_elements_at_0_K_eV": {"B": -0.09, "As": -0.9}, "in_equilibrium_with": ["elemental Ga", "solid B₆As from the Materials Project", "solid GaAs from the Materials Project"]}, "unpaired_electrons": {"-1": 1, "-2": 0}}, "bader_charges": {"method": "Bader's partition of r²SCAN's density in our DFT code, on VASP's structures and spins, in units of e. They are usually much smaller than formal charges.", "by_the_cell's_charge": {"−1": {"guest": -1.11, "atom_that_it_replaces": -1.1, "nearest_neighbours": [{"element": "Ga", "count": 3, "mean_charge": 0.69, "in_the_perfect_crystal": 0.77}, {"element": "Al", "count": 1, "mean_charge": 2.01}]}, "−2": {"guest": -1.26, "atom_that_it_replaces": -1.1, "nearest_neighbours": [{"element": "Ga", "count": 3, "mean_charge": 0.67, "in_the_perfect_crystal": 0.77}, {"element": "Al", "count": 1, "mean_charge": 2.05}]}}}, "second_code": {"method": "Our DFT code repeated the stable states in r²SCAN as single points on VASP's structures and spins, with its own PAW files and its own energies of the elements. It then searched each for a lower electronic state, with the spin free and the atoms held. The structures, the band edges, any change in a larger supercell and any hydrogen-like estimate are taken from the first calculation, so those aren't checked.", "levels_above_valence_band": {"(−1/−2)": {"VASP_eV": 0.35, "dft_eV": 0.34, "difference_as_percent_of_the_gap": -0.5}}, "formation_energy_from_the_elements_in_mid_gap": {"VASP_eV": 2.49, "dft_eV": 2.48, "difference_as_percent": -0.4}, "search_by_charge": {"−1": "It found no state more than 0.05 eV lower.", "−2": "It found no state more than 0.05 eV lower."}}}, "HSE06": {"method": {"name": "HSE06 supercell at one k-point, with the atoms relaxed from where r²SCAN left them after a search in PBEsol, and corrected for its size, with r²SCAN's changes of energy in a larger supercell of 96 atoms at four k-points", "program": "Our DFT code, after the semilocal runs in VASP 6.6.1, with our own scripts for the search, the relaxations and the size correction", "known_error": "As it's run here, against 18 measured levels of s and p elements on a site (13 in Si or Ge), this method was 0.08 eV off on average, or 9% of the gap (36% at worst), and mostly too high, where guessing mid-gap is 32% off. That passed our mark. The tests of the method as it's run here weren't blind: the calculation, and our rules for which values count, were refined after results on those cases had been seen, though nothing was fitted to them."}, "values": {"host_band_gap_eV": 1.67, "stable_charges": [0, -1, -2], "further_charges_may_be_stable": true, "transition_levels": [{"charges": "0/-1", "above_valence_band_eV": null, "below_conduction_band_eV": null}, {"charges": "-1/-2", "above_valence_band_eV": 0.48, "below_conduction_band_eV": 1.19, "doubt": "Its hole may be widely spread, which in so small a cell makes it too deep"}]}}, "DD-RSH-CAM": {"method": {"name": "DD-RSH-CAM supercell at one k-point, with the atoms relaxed from where r²SCAN left them after a search in PBEsol, and corrected for its size, with r²SCAN's changes of energy in a larger supercell of 96 atoms at four k-points", "program": "Our DFT code, after the semilocal runs in VASP 6.6.1, with our own scripts for the search, the relaxations and the size correction", "known_error": "As it's run here, against 16 measured levels of s and p elements on a site (13 in Si or Ge), this method was 0.10 eV off on average, or 10% of the gap (42% at worst), and mostly too high, where guessing mid-gap is 31% off. That passed our mark. It gave no value for 2 more. The tests of the method as it's run here weren't blind: the calculation, and our rules for which values count, were refined after results on those cases had been seen, though nothing was fitted to them."}, "values": {"host_band_gap_eV": 1.89, "stable_charges": [0, -1, -2], "further_charges_may_be_stable": true, "transition_levels": [{"charges": "0/-1", "above_valence_band_eV": null, "below_conduction_band_eV": null}, {"charges": "-1/-2", "above_valence_band_eV": 0.54, "below_conduction_band_eV": 1.36, "doubt": "Its hole may be widely spread, which in so small a cell makes it too deep"}]}}}, "formation_energy_from_the_elements_in_mid_gap": {"about": "The guest comes from its element at 0 K, and any atom that it replaces returns to its own, so no compound limits their chemical potentials. The Fermi level is in the middle of HSE06's gap, and each method has its own lowest charge there. The elements have r²SCAN's structures and magnetic orders in each method, but for weak moments and moves worth under 0.05 eV, and any change that r²SCAN found in a larger supercell is added in each. Unless it's noted otherwise, the r²SCAN and rev-vdW-DF2 values are VASP's, shifted by our DFT code's difference from it on single points in r²SCAN. The HSE06 value comes from the same code and supercells as its levels, with no dispersion forces. The rev-vdW-DF2 value comes from single points in VASP on r²SCAN's structures and spins, at each charge within 0.5 eV of the lowest in r²SCAN. HSE06's and rev-vdW-DF2's formation energies haven't been checked against measurements.", "r²SCAN": {"program": "VASP, shifted towards our DFT code", "charge": -2, "energy_eV": 2.48}, "HSE06": {"program": "our DFT code", "charge": -2, "energy_eV": 2.63, "by_charge_with_fermi_level_at_valence_band_top_eV": {"−1": 3.82, "−2": 4.3}}, "rev-vdW-DF2": {"program": "VASP, shifted towards our DFT code", "charge": -2, "energy_eV": 2.02}, "agreement": {"on_the_sign": "they agree", "spread_eV": 0.61, "spread_as_percent_of_the_mean_size": 26}}, "explaining_quantities": {"about": "These are for the first supercell, and the charges that came out stable, except those whose energy is only an estimate. Each functional relaxes from the last one's structure, and stops once it's predicted to gain under 8 meV more (16 in r²SCAN, after its first step), so distances may be a few hundredths of an Å off its own minimum, or still the last one's. One k-point can split bonds that should be equal, by as much as 6% for a soft centre in a narrow gap, and so a splitting of that size doesn't show a real distortion. A guest's move off its site may be false too. Orbitals are Kohn–Sham ones at the supercell's one k-point, which misses the band edges, and count from that functional's own valence-band top with no correction for the cell's charge, so they aren't transition levels. The nearest atoms needn't all be bonded.", "host_band_edges_on_r²SCAN's_structure_with_the_mean_potentials_aligned": {"r²SCAN": {"valence_band_top_eV": 0.0, "conduction_band_bottom_eV": 1.28}, "HSE06": {"valence_band_top_eV": -0.18, "conduction_band_bottom_eV": 1.49}}, "host_static_permittivity_in_r²SCAN_principal_values": [12.6, 12.6, 12.6], "r²SCAN": {"moments_and_shares": "within VASP's atomic spheres", "nearest_atoms_of_the_replaced_atom_Å": {"Al": [2.45], "Ga": [2.46, 2.46, 2.46]}, "by_charge": {"-1": {"nearest_atoms_Å": {"Al": [2.2]}, "guest_off_its_site_Å": 0.07, "largest_move_of_a_host_atom_Å": 0.36, "the_cell's_moment_μB": 1, "moment_on_the_guest_μB": 0.18, "highest_filled_orbital": {"eV": -0.44, "percent_on_the_guest": 7}, "lowest_empty_orbital": {"eV": 0.02, "percent_on_the_guest": 21}}, "-2": {"no_atom_moved_in_this_functional": true, "nearest_atoms_Å": {"Ga": [2.08, 2.08, 2.08], "Al": [2.09]}, "guest_off_its_site_Å": 0.03, "largest_move_of_a_host_atom_Å": 0.39, "the_cell's_moment_μB": 0, "highest_filled_orbital": {"eV": -0.23, "percent_on_the_guest": 17}, "lowest_empty_orbital": {"eV": 2.0, "percent_on_the_guest": 0}}}}, "HSE06": {"moments_and_shares": "Hirshfeld's and Voronoi's, in our DFT code", "nearest_atoms_of_the_replaced_atom_Å": {"Al": [2.45], "Ga": [2.46, 2.46, 2.46]}, "by_charge": {"-1": {"nearest_atoms_Å": {"Al": [2.22]}, "guest_off_its_site_Å": 0.08, "largest_move_of_a_host_atom_Å": 0.35, "the_cell's_moment_μB": 1, "moment_on_the_guest_μB": 0.28, "highest_filled_orbital": {"eV": -0.48, "percent_on_the_guest": 7}, "lowest_empty_orbital": {"eV": 0.32, "percent_on_the_guest": 26}}, "-2": {"nearest_atoms_Å": {"Ga": [2.08, 2.08, 2.08]}, "guest_off_its_site_Å": 0.03, "largest_move_of_a_host_atom_Å": 0.39, "the_cell's_moment_μB": 0, "highest_filled_orbital": {"eV": -0.28, "percent_on_the_guest": 17}, "lowest_empty_orbital": {"eV": 2.33, "percent_on_the_guest": 1}}}}, "DD-RSH-CAM": {"moments_and_shares": "Hirshfeld's and Voronoi's, in our DFT code", "nearest_atoms_of_the_replaced_atom_Å": {"Al": [2.45], "Ga": [2.46, 2.46, 2.46]}, "by_charge": {"-1": {"nearest_atoms_Å": {"Ga": [2.11], "Al": [2.21]}, "guest_off_its_site_Å": 0.08, "largest_move_of_a_host_atom_Å": 0.35, "the_cell's_moment_μB": 1, "moment_on_the_guest_μB": 0.28, "highest_filled_orbital": {"eV": -0.46, "percent_on_the_guest": 11}, "lowest_empty_orbital": {"eV": 0.39, "percent_on_the_guest": 25}}, "-2": {"no_atom_moved_in_this_functional": true, "nearest_atoms_Å": {"Ga": [2.08, 2.08, 2.08], "Al": [2.09]}, "guest_off_its_site_Å": 0.03, "largest_move_of_a_host_atom_Å": 0.39, "the_cell's_moment_μB": 0, "highest_filled_orbital": {"eV": -0.27, "percent_on_the_guest": 17}, "lowest_empty_orbital": {"eV": 2.38, "percent_on_the_guest": 1}}}}}, "structure": {"host": {"relaxed_in": "r²SCAN", "relaxed_by": "our DFT code", "cell": {"a": 5.671}, "sites": [["Ga", "3c", 0, 0.5, 0.5], ["Al", "1a", 0, 0, 0], ["As", "4e", 0.2498, 0.2498, 0.2498]], "starting_structure": "an ordered model of a disordered alloy, made by putting other elements into a structure from the Materials Project or the Crystallography Open Database and relaxing it with the learned potential PET-OMat"}, "defect_in_r²SCAN": {"supercell_vectors_Å": [[-5.671, -5.671, 5.671], [-5.671, 5.671, 5.671], [-5.671, 0.0, -11.342]], "the_16_nearest_atoms_from_the_guest_by_charge_Å": {"-1": [["Ga", -1.32, 1.16, 1.15], ["Ga", 1.16, -1.31, 1.16], ["Ga", 1.16, 1.16, -1.31], ["Al", -1.28, -1.27, -1.27], ["As", 2.73, -0.06, 2.73], ["As", -0.08, 2.74, 2.73], ["As", 2.73, 2.74, -0.07], ["As", 2.76, -2.83, -0.03], ["As", -0.04, -2.83, 2.76], ["As", -0.03, 2.77, -2.84], ["As", 2.75, -0.02, -2.85], ["As", -2.84, 2.77, -0.03], ["As", -2.84, -0.02, 2.77], ["As", -0.03, -2.81, -2.81], ["As", -2.82, -2.81, -0.04], ["As", -2.82, -0.03, -2.82]], "-2": [["Ga", 1.2, -1.19, 1.21], ["Ga", -1.18, 1.22, 1.21], ["Ga", 1.2, 1.21, -1.18], ["Al", -1.21, -1.21, -1.21], ["As", -0.01, -2.77, -2.77], ["As", -2.77, -2.77, -0.01], ["As", -2.77, -0.01, -2.77], ["As", 2.8, -2.76, 0.04], ["As", 0.03, -2.76, 2.81], ["As", 2.8, 0.06, -2.77], ["As", -2.77, 0.06, 2.81], ["As", -2.76, 2.82, 0.05], ["As", 0.05, 2.82, -2.77], ["As", 2.8, -0.02, 2.8], ["As", 2.79, 2.82, -0.02], ["As", -0.03, 2.82, 2.81]]}}}, "notes": {"on all the methods": ["Charges from +2 to −2 were calculated, in a supercell of 48 atoms whose images lie 9.8 Å apart. There, at one mean-value k-point, away from Γ, VASP relaxed 64 defect structures with PBEsol, and then, with r²SCAN, the best at each charge that the defect held. A relaxation stops, often at its first step in the second functional, once it is predicted to gain under 4 meV more in the first or 8 meV in the second (16 after its first step), and that gain is counted. One that runs out of steps may have up to 50 meV left. The size correction (after Kumagai and Oba) uses a static permittivity of 12.6. Of the structures in PBEsol, 32 began from random distortions, at charges of +1, 0, −1 and −2, and one of these came to no usable end. Where PBEsol left other forms near the best there, the lowest few were relaxed in r²SCAN too. Last, six in PBEsol began from the best structure of a nearby charge. That stage found no clearly lower state that is counted.", "Only the nearest neighbours are listed, so longer bonds may be left out.", "Every value leaves out spin–orbit coupling, which in r²SCAN narrows the host's gap by 0.10 eV (8%).", "The host was relaxed with its symmetry kept. On a coarser k-mesh that both codes took, VASP's gap with the supercell's PAW files differs from our DFT code's in HSE06 by −0.017 eV (−1.0%), and in DD-RSH-CAM by −0.084 eV (−4.5%). The conduction-band bottom is set by our DFT code's gap, so depths below it from VASP's cells would change by as much against VASP's own.", "DD-RSH-CAM's share of exact exchange comes from the electronic permittivity in r²SCAN, and wasn't made self-consistent. Fitted to the screening in the random-phase approximation on r²SCAN's bands, its inverse range is 1.20 Å⁻¹.", "The search can still miss a lower structure. In 91 settled defects of a random sample, twelve further random starting structures at each charge that they held lowered the least energy at some Fermi level by over 0.1 eV in 11, in r²SCAN's first supercell. The median of those falls was 0.4 eV (17% of the gap), and the largest 1.9 eV. Counting unstable charges too, 27 of 424 states fell by over 0.1 eV. This record's values include no such further random structures.", "To scale any error here, 0.1 eV is 6% of this crystal's gap in HSE06. The tests and other runs of ours that the methods' notes cite mostly used earlier builds of the programs."], "on r²SCAN": ["Aligned by the mean electrostatic potential, HSE06's valence-band top lies 0.18 eV below r²SCAN's, and its conduction-band bottom 0.21 eV above r²SCAN's, whose gap is 1.28 eV with the supercell's settings. Unless it is said below, a deep level stays put while those edges move, so its depth changes by that edge's shift.", "With r²SCAN, VASP also relaxed the states that are stable or nearly so in a larger supercell, of 96 atoms whose images lie 13.9 Å apart, and corrected them likewise. That changed their energies by −0.10 eV at 0, −0.19 eV at −1 and −0.02 eV at −2. In that cell they and the perfect crystal were last relaxed with four k-points in place of one, which by itself changed their energies by up to 0.23 eV, except that a state with a trapped or a widely spread carrier kept one, and takes that change from a state without it. One more state was run in that cell, but at a charge of +1, a carrier that was held in the first cell didn't stay localised there by our test, which can be too strict, so its energy is less sure. The results include those changes, while the structures and the relaxation that follows a capture are the first cell's. Any other charge takes the change of the nearest one that was repeated. Counting from the valence-band top, the first cell alone gave (0/−1) at 0.07 eV; (−1/−2) at 0.18 eV. A still larger cell might move (−1/−2) by up to as much again, either way.", "The level (0/−1) isn't given: a further hole may well be held like the one before it, but this method can't show how deeply. It isn't known whether the defect can turn positive. At a charge of −1 the hole has a wide orbital made of the band's own states, so that hole's energy is counted from the valence-band top, and moves with it from r²SCAN to HSE06.", "At a charge of −2, it has 3 Ga at 2.08 Å and 1 Al at 2.09 Å, where As had 1 Al at 2.45 Å and 3 Ga at 2.46 Å. At a charge of −1, with one unpaired electron and 32% of the atoms' spin on one B, it has 3 Ga at 2.10 Å and 1 Al at 2.20 Å, where As had 1 Al at 2.45 Å and 3 Ga at 2.46 Å.", "At a charge of 0 it or the atoms near it can rearrange, but the best such structure that was found misses being stable by 0.06 eV where it comes nearest: it has 2 Ga at 2.09 Å and 1 Al at 2.12 Å, where As had 1 Al at 2.45 Å and 3 Ga at 2.46 Å (of which 1 Ga is now 3.19 Å away), and lies 0.4 Å off the site.", "These energies put the crystal 3 meV per atom above its competing phases of other formulas, which is within the functional's error, so it is taken as level with them, which narrows the chemical potentials' range or fixes them.", "The following capture's numbers are only for information, and aren't settled, since a carrier has a wide orbital, which so small a cell confines. At a charge of −1 the defect can capture an electron from the conduction-band bottom, which frees 1.32 eV. The atoms then move, by 1.6 amu^½ Å in mass-weighted distance, and give 0.16 eV to phonons, so the emission peaks at 1.16 eV. Of that relaxation, 0.03 eV is the correction for the cell's size, mostly for the ions' polarisation beyond it. The motion and its forces are only those within the cell. By the forces that set off that motion, the phonons' mean energy is 46 meV, and so the Huang–Rhys factor is 3.5. That makes the band 0.20 eV wide at half its height in the cold, and 0.24 eV at 300 K. The two states' parabolas cross 2.1 eV up, which is the classical barrier to capture without light. Any error in HSE06's gap passes into these energies.", "These further numbers aren't settled. By r²SCAN's own states, at +2, +1, 0, −1 and −2, (0/−1) lies 0.01 eV inside the valence band. A carrier in a wide orbital is counted from its band edge there, and moves with it from r²SCAN to HSE06. The energy of so spread a hole depends on the cell. At its one k-point, the perfect crystal's highest filled level lies 0.63 eV below the valence-band top.", "These numbers aren't settled, and are only for information. With the Fermi level at the valence-band top, the formation energy came out at 2.95 eV or less at a charge of 0. A bound isn't a run's energy, but that of the next charge with a weakly bound carrier added.", "With the Fermi level at the valence-band top, the formation energy is 4.28 eV at a charge of +2 and 3.30 eV at +1. By these runs those charges are never stable, and in a larger cell the defect may not keep them.", "The chemical potentials rest on energies at 0 K in r²SCAN, by our DFT code, of the elements, the host and any competing phases, each relaxed within its symmetry and searched for lower magnetic states in small cells. Those phases were picked from lists of known and predicted crystals by earlier calculations and learned potentials' estimates, so one may have been missed. Unmeasured cells that seem to be only the host with a little of the guest weren't counted."], "on HSE06": ["Our DFT code then relaxed the perfect cell and seven of the defect's structures in HSE06, on the same lattice. The perfect cell's atoms hardly moved. The valence-band top and the gap of 1.67 eV are HSE06's by our DFT code for the crystal's own cell, whose atoms were relaxed likewise, but on a k-mesh and with its symmetry kept. That hardly changed the gap.", "A carrier that is widely spread in r²SCAN isn't shown to be localised in the hybrid. In so small a cell such a hole's exchange with itself and the size correction tend to make its level too deep, and it may really be shallow.", "At each structure's end our DFT code searched for a lower electronic state, with the net spin free. The atoms were held in that search, so it can miss a state that is lower only once they have moved. For the states that count it found none more than 0.03 eV lower.", "With r²SCAN, VASP also relaxed the states that are stable or nearly so in a larger supercell, of 96 atoms whose images lie 13.9 Å apart, and corrected them likewise. That changed their energies by −0.10 eV at 0, −0.19 eV at −1 and −0.02 eV at −2. In that cell they and the perfect crystal were last relaxed with four k-points in place of one, which by itself changed their energies by up to 0.23 eV, except that a state with a trapped or a widely spread carrier kept one, and takes that change from a state without it. One more state was run in that cell, but at a charge of +1, a carrier that was held in the first cell didn't stay localised there by our test, which can be too strict, so its energy is less sure. HSE06 wasn't run in that cell, and its energies at those charges are given the same changes. A still larger cell might move a level by up to as much again, either way. Any other charge takes the change of the nearest one that was repeated.", "As the Fermi level rises through the gap, the defect's charge goes from 0 to −1, then −2. (0/−1) isn't settled: at a charge of 0, a further hole may well be held like the one before it, but this method can't show by how much. (−1/−2) lies 0.48 eV above the valence-band top and 1.19 eV below the conduction-band bottom. It isn't known whether the defect can turn positive.", "Counting from the valence-band top, the study from r²SCAN's energies, in the same gap, has (0/−1) not settled; (−1/−2) at 0.35 eV.", "At a charge of −2, it has 3 Ga at 2.08 Å and 1 Al at 2.10 Å, where As had 1 Al at 2.45 Å and 3 Ga at 2.46 Å. At a charge of −1, with one unpaired electron and 43% of the atoms' spin on one B and one Al, it has 3 Ga at 2.10 Å and 1 Al at 2.22 Å, where As had 1 Al at 2.45 Å and 3 Ga at 2.46 Å.", "At a charge of 0 it can rearrange, but the best such structure that was found misses being stable by 0.14 eV where it comes nearest: it has 2 Ga at 2.10 Å and 1 Al at 2.13 Å, where As had 1 Al at 2.45 Å and 3 Ga at 2.46 Å (of which 1 Ga is now 3.39 Å away), and lies 0.5 Å off the site.", "The defect's own relaxation in HSE06 gained 0.03 eV at +2, 0.01 eV at +1, 0.03 eV at 0, 0.01 eV at −1 and 0.00 eV at −2.", "The following capture's numbers are only for information, and aren't settled, since a carrier has a wide orbital, which so small a cell confines. At a charge of −1 the defect can capture an electron from the conduction-band bottom, which frees 1.19 eV. The atoms then move, by 1.5 amu^½ Å in mass-weighted distance, and give 0.18 eV to phonons, so the emission peaks at 1.01 eV. Of that relaxation, 0.03 eV is the correction for the cell's size, mostly for the ions' polarisation beyond it. The motion and its forces are only those within the cell. By the forces that set off that motion, the phonons' mean energy is 47 meV, and so the Huang–Rhys factor is 3.8. That makes the band 0.22 eV wide at half its height in the cold, and 0.26 eV at 300 K. The two states' parabolas cross 1.4 eV up, which is the classical barrier to capture without light. Any error in HSE06's gap passes into these energies.", "These further numbers aren't settled. By HSE06's own states, at +2, +1, 0, −1 and −2, (0/−1) lies 0.10 eV inside the valence band."], "on DD-RSH-CAM": ["Our DFT code then relaxed the perfect cell and seven of the defect's structures in DD-RSH-CAM, on the same lattice. The perfect cell's atoms moved by up to 0.01 Å, which gained 0.01 eV, and the defect's structures were given the same moves beforehand. The valence-band top and the gap of 1.89 eV are DD-RSH-CAM's by our DFT code for the crystal's own cell, whose atoms were relaxed likewise, but on a k-mesh and with its symmetry kept. That widened the gap by 0.01 eV. DD-RSH-CAM's share of exact exchange falls from 100% at short range to 9% at long range, which is the inverse of the crystal's electronic permittivity, and is half way between at 0.4 Å.", "A carrier that is widely spread in r²SCAN isn't shown to be localised in the hybrid. In so small a cell such a hole's exchange with itself and the size correction tend to make its level too deep, and it may really be shallow.", "At each structure's end our DFT code searched for a lower electronic state, with the net spin free. The atoms were held in that search, so it can miss a state that is lower only once they have moved. For the states that count it found none more than 0.03 eV lower.", "With r²SCAN, VASP also relaxed the states that are stable or nearly so in a larger supercell, of 96 atoms whose images lie 13.9 Å apart, and corrected them likewise. That changed their energies by −0.10 eV at 0, −0.19 eV at −1 and −0.02 eV at −2. In that cell they and the perfect crystal were last relaxed with four k-points in place of one, which by itself changed their energies by up to 0.23 eV, except that a state with a trapped or a widely spread carrier kept one, and takes that change from a state without it. One more state was run in that cell, but at a charge of +1, a carrier that was held in the first cell didn't stay localised there by our test, which can be too strict, so its energy is less sure. DD-RSH-CAM wasn't run in that cell, and its energies at those charges are given the same changes. A still larger cell might move a level by up to as much again, either way. Any other charge takes the change of the nearest one that was repeated.", "As the Fermi level rises through the gap, the defect's charge goes from 0 to −1, then −2. (0/−1) isn't settled: at a charge of 0, a further hole may well be held like the one before it, but this method can't show by how much. (−1/−2) lies 0.54 eV above the valence-band top and 1.36 eV below the conduction-band bottom. It isn't known whether the defect can turn positive.", "Counting from the valence-band top, the study from r²SCAN's energies, in HSE06's gap of 1.7 eV, has (0/−1) not settled; (−1/−2) at 0.35 eV. That puts (−1/−2) 1.32 eV below HSE06's conduction-band bottom.", "At a charge of −2, it has 3 Ga at 2.08 Å and 1 Al at 2.09 Å, where As had 1 Al at 2.45 Å and 3 Ga at 2.46 Å. At a charge of −1, with one unpaired electron and 42% of the atoms' spin on one B and one Al, it has 3 Ga at 2.10 Å and 1 Al at 2.21 Å, where As had 1 Al at 2.45 Å and 3 Ga at 2.46 Å.", "At a charge of 0 it can rearrange, but the best such structure that was found misses being stable by 0.13 eV where it comes nearest: it has 2 Ga at 2.10 Å and 1 Al at 2.12 Å, where As had 1 Al at 2.45 Å and 3 Ga at 2.46 Å (of which 1 Ga is now 3.24 Å away), and lies 0.4 Å off the site.", "The defect's own relaxation in DD-RSH-CAM gained 0.02 eV at +2, 0.01 eV at +1, 0.01 eV at 0, 0.01 eV at −1 and 0.00 eV at −2.", "The following capture's numbers are only for information, and aren't settled, since a carrier has a wide orbital, which so small a cell confines. At a charge of −1 the defect can capture an electron from the conduction-band bottom, which frees 1.36 eV. The atoms then move, by 1.6 amu^½ Å in mass-weighted distance, and give 0.18 eV to phonons, so the emission peaks at 1.18 eV. Of that relaxation, 0.03 eV is the correction for the cell's size, mostly for the ions' polarisation beyond it. The motion and its forces are only those within the cell. By the forces that set off that motion, the phonons' mean energy is 47 meV, and so the Huang–Rhys factor is 3.7. That makes the band 0.22 eV wide at half its height in the cold, and 0.25 eV at 300 K. The two states' parabolas cross 2.0 eV up, which is the classical barrier to capture without light. Any error in DD-RSH-CAM's gap passes into these energies.", "These further numbers aren't settled. By DD-RSH-CAM's own states, at +2, +1, 0, −1 and −2, (0/−1) lies 0.09 eV inside the valence band."]}, "run_times": ["HSE06 single point, with a search for lower states, in our DFT code, 2 runs (48 atoms): 113 to 158 s each on 8 vCPUs (AMD EPYC, Intel Xeon).", "HSE06 relaxation, with a search for lower states, in our DFT code, 8 runs (48 atoms): 70 to 1,140 s each on 8 vCPUs (AMD EPYC).", "HSE06 band edges of the host in our DFT code (8 atoms): 5 s on 16 vCPUs (AMD EPYC).", "HSE06 relaxation of the host's own cell in our DFT code (8 atoms): 14 s on 8 vCPUs (AMD EPYC).", "HSE06 band edges of the host in our DFT code (8 atoms): 12 s on 8 vCPUs (AMD EPYC).", "DD-RSH-CAM single point, with a search for lower states, in our DFT code, 2 runs (48 atoms): 66 to 141 s each on 8 vCPUs (AMD EPYC).", "DD-RSH-CAM relaxation, with a search for lower states, in our DFT code, 8 runs (48 atoms): 105 to 922 s each on 8 vCPUs (AMD EPYC).", "DD-RSH-CAM band edges of the host in our DFT code (8 atoms): 8 s on 16 vCPUs (AMD EPYC).", "DD-RSH-CAM relaxation of the host's own cell in our DFT code (8 atoms): 29 s on 8 vCPUs (Intel Xeon).", "DD-RSH-CAM band edges of the host in our DFT code (8 atoms): 76 s on 8 vCPUs (Intel Xeon).", "HSE06 single point of a reference in our DFT code, 2 runs (2 to 12 atoms): 18 to 28 s each on 8 vCPUs (AMD EPYC).", "r²SCAN single point, with a search for lower states, in our DFT code, 3 runs (48 atoms): 27 to 146 s each on 8 vCPUs (AMD EPYC, Intel Xeon).", "r²SCAN single point of a reference in our DFT code, 2 runs (2 to 12 atoms): 3 to 5 s each on 8 vCPUs (AMD EPYC)."]}